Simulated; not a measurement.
{"formula": "Ce3Al", "space_group": "P6_3/mmc", "property": "sound speeds, the Debye temperature, and rough estimates of the thermal conductivity", "method": {"name": "Christoffel's equation for sound, starting from the crystal as relaxed in AM05", "program": "VASP 6.6.1", "in_general": "The elastic constants, from strained cells in the ground state's own method, give the speeds and the Debye temperature. Cahill's model gives the conductivity of a glass, and Slack's formula a rough one for the crystal, with no scattering calculated and the anharmonicity guessed from Poisson's ratio. In our test on 51 measured crystals, with r²SCAN's elastic constants, Slack's was typically off by a factor of 2.6, either way. The ground state's own program gives the stresses. Our own scripts fit the elastic constants to them, and apply the published formulas."}, "structure": {"cell": {"a": 6.559, "c": 5.272}, "sites": [["Ce", "6h", 0.8104, 0.6208, 0.25], ["Al", "2c", "1/3", "2/3", 0.25]], "relaxed_in": "AM05", "starting_structure": "a measured one from the Crystallography Open Database"}, "values": {"longitudinal_sound_speed_of_a_polycrystal_in_km/s": null, "shear_sound_speed_of_a_polycrystal_in_km/s": null, "Debye_mean_of_the_sound_speeds_in_km/s": null, "highest_sound_speed_in_any_direction_in_km/s": null, "lowest_sound_speed_in_any_direction_in_km/s": null, "acoustic_impedance_of_a_polycrystal_in_MRayl": null, "Debye_temperature_from_the_elastic_constants_in_K": null, "least_lattice_thermal_conductivity_at_300_K_by_Cahill's_model_in_W/(m_K)": null, "lattice_thermal_conductivity_at_300_K_by_Slack's_formula_in_W/(m_K)": null}, "notes_on_the_results": {"notes": ["Sound, from the elastic constants by VASP's AM05: not settled. The different strains' stresses disagree too much to give reliable elastic constants."]}, "run_times": {"this_calculation": ["The learned potential PET-OMat, finite-difference Hessian to precondition DFT's relaxation, 4 runs (8 atoms): 11 to 12 s each on 4 vCPUs (AMD EPYC), summing to 47 s.", "VASP, AM05 relaxation in a fixed cell for the elastic constants, 4 runs (8 atoms, 1,573 k-points): from 7.3 min (4 steps) to 4.5 h (13 steps) on 16 vCPUs, summing to 5.9 h.", "VASP, AM05 single point for the elastic constants (8 atoms, 1,573 k-points): 3.2 min on 16 vCPUs (AMD EPYC).", "Together these used 95 vCPU-hours."]}}